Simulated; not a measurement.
{"formula": "NaPbCuO4", "space_group": "Imma", "property": "band gap", "method": {"name": "HSE06, without phonons or spin–orbit coupling, but for the values that name the coupling", "program": "dft", "known_error": "In our one test on a compound with trivalent Cu, Ag or Au, the mixed-valent AgO, HSE06's gap was a few tenths of an eV narrower than the measured one, though it often overstates other metals' gaps between d levels."}, "notes": ["If this gap lies between the filled and the empty d levels of Cu, HSE06 may overstate it, since in pyrite it sets such levels over 1 eV farther apart than GW does (Zhang and Jiang, 2021, Front. Chem. 9, 747972).", "HSE06's band edges were sought on its k-mesh, at points where the ground state's bands lie at or near their edges, and where its own levels pointed to a narrower gap. So a place that symmetry doesn't fix is usually taken from those bands, and is only rough.", "The change that spin–orbit coupling makes to the gap is from HSE06 made self-consistent with it.", "Coordinates of k are in the reciprocal axes of the conventional cell."], "values": {"band_gap_eV": 1.42, "gap_type": "indirect", "valence_top_at": "Γ", "conduction_bottom_at": "near k = (0.43, 0.5, 0.5)", "least_direct_gap_eV": 1.77, "least_direct_gap_at": "zone-boundary point k = (0, 0, 1)", "band_gap_with_spin_orbit_eV": 1.42, "least_direct_gap_with_spin_orbit_eV": 1.78}, "structure": {"cell": {"a": 5.676, "b": 6.446, "c": 10.373}, "sites": [["Na", "4e", 0, 0.25, 0.6655], ["Pb", "4a", 0, 0, 0], ["Cu", "4c", 0.25, 0.25, 0.25], ["O", "8h", 0, 0.0645, 0.2264], ["O", "8i", 0.2426, 0.25, 0.9893]], "relaxed_in": "r²SCAN", "starting_structure": "a calculated one from the Alexandria database"}, "ground_state": {"method": "r²SCAN", "program": "dft", "energy_above_hull_meV_per_atom": 91, "band_gap_eV": 0.35, "band_gap_with_spin_orbit_eV": 0.36, "magnetic_order": "none"}, "notes_on_the_results": {"notes": ["The coupling changes the ground state's gap by at most a third, and on average narrows its direct gaps by under a third of the least one, so the bands are taken not to be inverted by it.", "In hindsight, the test on AgO probably shows no error of HSE06's."]}, "run_times": {"this_property": ["HSE06 single point with band energies (14 atoms, 75 k-points, bands at 9 k-points): 13 s on 16 vCPUs (AMD EPYC).", "HSE06+SOC single point with band energies (14 atoms, 75 k-points, bands at 2 k-points): 67 s on 32 vCPUs (AMD EPYC).", "Together these used 39 vCPU-minutes."]}}